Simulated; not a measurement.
{"formula": "SrRu2Zn2B", "space_group": "P4/mmm", "property": "Mössbauer parameters", "of": {"nucleus": "99Ru"}, "method": {"name": "r²SCAN", "program": "dft", "known_error": "In our tests its isomer shifts missed 11 measured ones by 0.06 mm/s on average, of a range of 1.9."}, "notes": ["The parameters are for atoms at rest. Velocities are for the γ ray of 89.4 keV. The coupling is eQVzz, for the excited level's tabulated quadrupole moment Q of +231 mb (Stone, IAEA, INDC(NDS)-0833, 2021).", "The hyperfine field rests on the calculated magnetic order, leaves out its orbital and dipolar parts, which can be as large, and isn't given as a value. In our tests on two oxides, with parallel spins, it was 0.9 and 2.9 times the measured one.", "The isomer shift is against Ru metal, from the density at the nucleus by a straight line that is fitted to the measured shifts of 11 sites. Four of those are complex ions, which we calculated in salts of our own choice. We haven't compared this nucleus's calculated couplings with measured ones.", "The gradients are those of the magnetic state, whose order, uneven filling of the orbitals or slight distortion can give a site a gradient or an asymmetry that the structure's symmetry forbids."], "caution": "The crystal's structure or ground state is in some doubt; see the notes after the results.", "structure": {"cell": {"a": 4.207, "c": 5.659}, "sites": [["Sr", "1a", 0, 0, 0], ["Ru", "2e", 0, 0.5, 0.5], ["Zn", "2h", 0.5, 0.5, 0.2423], ["B", "1b", 0, 0, 0.5]], "relaxed_in": "r²SCAN", "starting_structure": "a calculated one, made by putting other elements into a structure from the Materials Project or the Crystallography Open Database and relaxing it with the learned potential PET-OMat"}, "values": {"sites": {"Ru": {"isomer_shift_mm_per_s": -0.33, "quadrupole_coupling_mm_per_s": 1.07, "Vzz_1e21_V_per_m2": 13.8, "asymmetry": 0.56, "Vzz_axis": "along c", "contact_hyperfine_field_T": null}}}, "ground_state": {"method": "r²SCAN", "program": "dft", "energy_above_hull_meV_per_atom": 30, "magnetic_order": "ferromagnetic", "kind_of_order_is_decided_in_this_method": false}, "notes_on_the_results": {"notes": ["At Ru the calculation gives a contact hyperfine field of −4.3 T, counted as positive along the crystal's net spin moment.", "By Löwdin's projections, Ru's d orbitals hold 7.57 electrons, and dxy + dx²−y² − (dxz + dyz)/2 − dz² is −0.27, with z along the axis of Vzz. These counts move charge from anions to cations, so they compare only between sites with like neighbours, and to about 0.03 electron. A positive imbalance makes Vzz more positive, but uneven p orbitals, which aren't counted, often outweigh it.", "The remaining notes are on the crystal's structure and ground state.", "The magnetic order is undecided, since the lowest states are too close to rank with confidence. DFT often gives a metal weak moments that the real one lacks, so this one's may not be real."]}, "run_times": {"this_property": ["r²SCAN single point with electric field gradients, 2 runs (6 atoms, spin-polarised): 24 s (1,936 k-points) and 42 s (3,920 k-points) on 16 vCPUs (AMD EPYC).", "r²SCAN single point (6 atoms, 864 k-points, spin-polarised): 42 s on 4 vCPUs (AMD EPYC).", "Together these used 20 vCPU-minutes."]}}